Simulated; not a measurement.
{"formula": "KLiYF5", "space_group": "P2_1/c", "property": "point defect", "of": {"defect": "Li on K's site"}, "method": {"name": "r²SCAN supercell at one k-point, searched from several starting structures in PBEsol, corrected for its size, and set against HSE06's band edges", "program": "VASP 6.6.1, with our DFT code for the band edges and the permittivity, and pydefect 0.10.1 for the correction"}, "notes": ["Charges from +2 to −2 were calculated, in a supercell of 96 atoms whose images lie 10.6 Å apart. There, at one mean-value k-point, away from Γ, VASP relaxed 21 defect structures with PBEsol, and then, with r²SCAN, the best at each charge that the defect held. A relaxation stops, often at its first step in the second functional, once it is predicted to gain under 4 meV more in the first or 8 meV in the second, and that gain is counted. One that runs out of steps may have up to 50 meV left. The size correction (after Kumagai and Oba) uses a static permittivity of 6.5 to 6.7 by axis.", "An electron that might trap itself beside it wasn't sought. This Li has its usual valence at a charge of 0, so at −2 the last electrons may be trapped on the host's atoms beside it. Only the nearest neighbours are listed, so longer bonds may be left out.", "The remaining notes are on the crystal's structure and ground state.", "The gap of a halide in r²SCAN is typically 25 to 35% too narrow, by our tests."], "caution": "Some of these results are doubtful; see the notes after them.", "values": {"stable_charges": null, "transition_levels": null, "formation_energy_with_fermi_level_at_valence_band_top_eV": null, "formation_energy_with_fermi_level_in_mid_gap_eV": null}, "structure": {"cell": {"a": 6.447, "b": 11.697, "c": 6.269, "beta": 113.58}, "sites": [["K", "4e", 0.0551, 0.1508, 0.0408], ["Li", "4e", 0.4394, 0.745, 0.5391], ["Y", "4e", 0.3176, 0.5026, 0.18], ["F", "4e", 0.044, 0.5095, 0.8249], ["F", "4e", 0.276, 0.6966, 0.2218], ["F", "4e", 0.2908, 0.175, 0.7834], ["F", "4e", 0.3345, 0.5331, 0.549], ["F", "4e", 0.4619, 0.1058, 0.4627]], "relaxed_in": "r²SCAN", "starting_structure": "a measured one from the Crystallography Open Database"}, "ground_state": {"method": "r²SCAN", "program": "our DFT code", "energy_above_hull_meV_per_atom": 0, "magnetic_order": "none"}, "notes_on_the_results": {"notes": ["The band edges are HSE06's, by our DFT code, 9.6 eV apart. Aligned by the mean electrostatic potential, HSE06's valence-band top lies 1.06 eV below r²SCAN's, and its conduction-band bottom 0.31 eV above r²SCAN's, whose gap is 8.19 eV with the supercell's settings. Unless it is said below, a deep level stays put while those edges move, so its depth changes by that edge's shift.", "The defect's levels aren't settled, since at a charge of +2 a run didn't finish or didn't settle.", "The study goes on without counting those runs of the defect, so none of the numbers below is settled. That leaves no calculated state at a charge of +2, though one there may be stable. It may lie far lower, so any formation energy below may be far too high, and any charge beyond those that were calculated is a guess. As the Fermi level rises through the gap, the defect's charge goes from +1 to 0, then −1, then −2. (+1/0) lies 2.23 eV above the valence-band top and 7.33 eV below the conduction-band bottom: its hole traps itself on a pair of F that were 2.47 Å apart. That comes from the closed shell's own orbital, counted from the band edge, which avoids the self-interaction that spreads such a carrier. This level moves with that edge, so HSE06's shift is no part of its depth. This study doesn't try the perfect crystal, which may trap a hole as deeply by itself. (0/−1) lies 9.14 eV above the valence-band top and 0.42 eV below the conduction-band bottom. (−1/−2) lies 9.38 eV above the valence-band top and 0.18 eV below the conduction-band bottom.", "At a charge of 0, it has 5 F at 1.98 to 2.65 Å, where K had 9 F at 2.61 to 3.10 Å (of which 4 F are now 3.19 to 3.82 Å away), and lies 1.0 Å off the site. At a charge of −1, with one unpaired electron and 65% of the atoms' spin on two Y, it has 5 F at 1.85 to 2.54 Å, where K had 9 F at 2.61 to 3.10 Å (of which 4 F are now 3.26 to 3.82 Å away), and lies 1.0 Å off the site, and one F atom has moved 1.1 Å off its site. At a charge of −2, it has 5 F at 1.94 to 2.87 Å, where K had 9 F at 2.61 to 3.10 Å (of which 4 F are now 3.14 to 4.08 Å away), and lies 0.7 Å off the site, and one F atom has moved 1.6 Å away from the defect's site. At a charge of +1 the defect has the trapped hole. It is shared by two F, which close from 2.47 to 1.94 Å and hold 52% and 45% of its orbital.", "Formation energy, not settled: 0.82 eV with the Fermi level in mid-gap (−1.41 eV at the valence-band top and 0.22 eV at the conduction-band bottom), under the conditions of growth that favour the defect most, with chemical potentials, counted from the elements at 0 K, of −5.25 eV for Li and −4.96 eV for K, in equilibrium with solid LiF from the Materials Project and solid KY₂F₇ from the Materials Project. Under the conditions that favour it least, it costs 0.05 eV more. Where the energy is below zero, the defect would form until it had moved the Fermi level.", "At a charge of +1 the defect can capture an electron from the conduction-band bottom, which frees 7.33 eV. Its luminescence isn't settled, since its levels aren't, so these numbers are only for information. The atoms then move, by 4.4 amu^½ Å in mass-weighted distance, and give 2.60 eV to phonons, so the emission peaks at 4.73 eV. Of that relaxation, 0.55 eV is the correction for the cell's size, mostly for the ions' polarisation beyond it. The motion and its forces are only those within the cell. By the forces that set off that motion, the phonons' mean energy is 56 meV, and so the Huang–Rhys factor is 46. That makes the band 0.90 eV wide at half its height in the cold, and 1.01 eV at 300 K. The two states' parabolas cross 2.2 eV up, which is the classical barrier to capture without light. Any error in HSE06's gap passes into these energies.", "At a charge of +2 at least one starting structure didn't settle, or rearranged the whole cell, and is left out. That near the conduction-band bottom, and at so high a charge, (−1/−2) may not lie in the gap at all, given the error of the correction for the cell's size."], "on_the_method": {"known_error": "This sort of defect wasn't checked systematically, but donors' levels deeper than 0.1 eV were 0.4 eV from measured ones on average, and anion vacancies' 0.6 eV; formation energies were 0.5 eV off for Schottky and Frenkel pairs, nearly all in halides, and a like calculation of neutral oxygen vacancies was 0.8 eV off."}}, "run_times": {"this_property": ["Our DFT code, r²SCAN single point (32 atoms, 24 k-points): 24 s on 4 vCPUs (Intel Xeon).", "Our DFT code, HSE06 single point with band energies (32 atoms, 12 k-points, bands at 3 k-points): 2.0 min on 16 vCPUs (Intel Xeon).", "Our DFT code, r²SCAN single point with band energies (32 atoms, 48 k-points, bands at 4 k-points): 14 s on 16 vCPUs (Intel Xeon).", "Our DFT code, r²SCAN DFPT Γ-point phonons, permittivity and Born charges with their ground state (32 atoms, 24 k-points, further k-points of its own for the field's response): 87 s on 16 vCPUs (AMD EPYC).", "pydefect, finite-size charge corrections, 35 runs: 2 to 4 s each on 4 vCPUs (AMD EPYC), summing to 98 s.", "Its runs, timed or not, include those on the perfect crystal, and any on an element, but not those behind its hull of competing phases."]}}